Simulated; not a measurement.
{"property": "adsorption energy", "adsorbate": "Ni(acac)2", "adsorbate_name": "bis(acetylacetonato)nickel", "adsorbate_formula": "C10H14NiO4", "surface": "α-cristobalite SiO₂(101) with 4.9 single silanols per nm²", "series": ["Adsorption of compounds of Ni on α-cristobalite SiO₂(101) with 4.9 single silanols per nm², changing the ligands", "Adsorption of the compounds M(acac)2 on α-cristobalite SiO₂(101) with 4.9 single silanols per nm², changing the central atom M", "Adsorption of Ni(acac)2 on the metals, nitrides and oxides that meet in selective deposition, changing the surface"], "definition": "The energy of the slab with one adsorbate, less those of the relaxed clean slab and the free adsorbate, so that a negative one means binding. It has no zero-point, thermal or spin–orbit term.", "method": "Plane-wave PAW DFT, with a dipole correction and Gaussian smearing of 0.01 eV, extrapolated to none. r²SCAN+rVV10 relaxed the slabs at a cutoff of 570 eV with the Γ point. rev-vdW-DF2, RPBE-D3, HSE06-D3 and ωB97M-V are self-consistent single points on those structures, at 510 eV (570 for ωB97M-V). D3 is the dftd3 library's, with zero damping for RPBE and Becke–Johnson damping for HSE06. The free adsorbate is in a box, at Γ, relaxed from a conformer that the learned potential OrbMol chose. The DFT code's cutoffs are the middle of a smooth edge, and its single points have its search for lower electronic states. The slab's runs have no spin, and that with the adsorbate was tested for a magnetic state.", "slab": "The slab was cut from the bulk crystal, with two sheets of tetrahedra. Its lowest layers are held at the bulk's places, and their cut bonds are capped with H. Its top was annealed with the learned potential PET-MAD-S 1.6, and r²SCAN+rVV10 then chose among several forms. Its cell has 64 O, 32 Si and 16 H, and one adsorbate on one side, which is 0.61 per nm².", "search": "The learned potential PET-MAD with D3 and another learned potential proposed poses from 240 starts and 52 further moves. DFT took a few steps in 10 trials, and went on to relax 5. The search was for the whole molecule, and didn't look for its reactions, whose products may lie much lower. Starts were put in contact, so a barrier may lie between the gas and a structure here.", "known_errors": "Against 14 measured energies of small molecules on hydroxylated silica, r²SCAN+rVV10 failed our check. It missed them by 0.51 eV on average (95% of their mean), mostly binding too strongly, and changes between like cases by 0.30 eV (326%). The other methods' errors in the energies were 83% in rev-vdW-DF2, 78% in RPBE-D3, 101% in HSE06-D3 and 93% in ωB97M-V. All but one of those cases set a powder against the best site of a small patch of glass, which has deep hollows and strained Si. They leave out additions across a Si–O bond, by a rule made after the first results. On quartz, the one crystal, r²SCAN+rVV10's error was 5%. None of those adsorbates had Ni. In 76 adsorptions of molecules on silicon and, less often, its oxide and nitride, mostly weak ones, the mean differences from our values corrected to CCSD(T) were 8% (0.05 eV) for r²SCAN+rVV10, 10% for rev-vdW-DF2, 12% for ωB97M-V, 15% for RPBE-D3 and 17% for HSE06-D3. In 70 random cases, two searches that were at least as thorough as this one differed by over 0.05 eV in five (by up to 1.2 eV, or about 50%), and in a sixth only one of them found a minimum with the molecule whole. So a lower structure is missed in a few per cent or more. In 25 cases, 1.3 to 2 times the area moved the energy by 0.02 eV on average (1%), and 0.19 at most. In 27 cases on nine crystalline faces, a slab half as thick again moved it by 0.01 eV on average (1%) and 0.08 at most, but on rutile TiO₂(110) the thickness moved it by up to 0.3 eV (12%).", "adsorption_energy_eV": {"r²SCAN+rVV10": -1.46, "rev-vdW-DF2": -1.28, "RPBE-D3": -1.29, "HSE06-D3": -1.56, "ωB97M-V": -1.48}, "agreement": "The 5 functionals agree on the sign. They span 0.28 eV, or 19% of r²SCAN+rVV10's value.", "log10_of_the_desorption_rate_per_s": {"about": "Only an estimate, which takes the binding energy for the barrier. Its prefactor of 1e16 per second is assumed, and could be off by two or three powers of ten. Each 0.1 eV of error in the energy is about another, and r²SCAN+rVV10 mostly binds too strongly, so the true rate is probably higher, and may lie outside the range. A reaction may come first.", "150 °C": {"r²SCAN+rVV10": -1, "range_over_the_functionals": [-3, 1]}, "300 °C": {"r²SCAN+rVV10": 3, "range_over_the_functionals": [2, 5]}}, "in_r²SCAN+rVV10": {"geometry": {"about": "A bond here is a distance within 0.4 Å of the sum of two covalent radii, or 0.3 Å with H.", "binding": "No atom of it is within bonding distance of the surface. It accepts 2 hydrogen bonds.", "hydrogen_bonds_ang": [{"surface O–H···O": 1.75}, {"surface O–H···O": 1.91}], "height_of_its_lowest_C_over_the_outermost_O_ang": 1.55, "its_most_changed_bonds_free_and_adsorbed_ang": {"C–O": [[1.273, 1.29], [1.273, 1.282], [1.273, 1.277], [1.273, 1.271]], "Ni–O": [[1.827, 1.837], [1.827, 1.82], [1.827, 1.831], [1.827, 1.828]]}, "largest_move_in_the_slab_but_for_H_ang": {"O": 0.32}, "shortest_distance_to_its_periodic_images_ang": 3.95}, "parts_of_the_energy_eV": {"straining_the_slab": 0.44, "straining_the_adsorbate": 0.12, "between_its_periodic_images_without_the_slab": -0.01, "joining_the_two_in_those_shapes": -2.0}, "rVV10's_term_within_the_whole_eV": -0.63, "bader_charges_e": {"net_on_the_adsorbate's_atoms": 0.1, "at_its_closest_bonds_before_and_after": {"surface H (which had bonds to 1 O)": [0.62, 0.65], "adsorbate O (which had bonds to 1 C and 1 Ni)": [-1.15, -1.18]}}, "dipole_of_the_free_adsorbate_debye": 0.0, "shift_of_the_vacuum_level_on_adsorption_eV": -0.73, "structure": {"about": "In Å, from the slab's nearest atom, with z along the outward normal.", "cell_ang": [[12.857, 0.0, 0.0], [-2.052, 12.692, 0.0], [0.0, 0.0, 32.0]], "adsorbate": ["Ni -0.13 -2.64 1.29", "C -3.99 -3.99 1.69", "C -2.87 -3.01 1.51", "O -1.72 -3.54 1.31", "C -3.12 -1.64 1.53", "C -2.13 -0.69 1.29", "C -2.48 0.75 1.16", "O -0.88 -0.97 1.16", "H -4.78 -3.57 2.32", "H -3.62 -4.92 2.11", "H -4.45 -4.19 0.71", "H -4.14 -1.31 1.64", "H -1.92 1.34 1.89", "H -3.54 0.93 1.29", "H -2.19 1.12 0.17", "C 3.68 -1.36 2.14", "C 2.57 -2.30 1.80", "O 1.45 -1.75 1.50", "C 2.80 -3.68 1.77", "C 1.80 -4.62 1.47", "C 2.13 -6.08 1.38", "O 0.58 -4.31 1.27", "H 4.52 -1.88 2.60", "H 4.03 -0.86 1.23", "H 3.31 -0.58 2.81", "H 3.78 -4.05 2.03", "H 2.20 -6.49 2.39", "H 1.34 -6.60 0.85", "H 3.08 -6.25 0.89"], "nearest_atoms_of_the_slab": ["H 0.00 0.00 0.00", "H -1.56 -5.19 0.36", "H 3.67 -3.21 -0.05", "H -4.28 -6.11 -0.39", "O 3.62 0.82 -0.35", "H 2.70 0.59 -0.18", "O -5.60 -2.34 -0.38", "O -5.18 -6.11 -0.74", "O -2.83 1.54 -2.29", "O 2.08 -8.87 -0.40", "O 0.32 0.48 -0.79", "O -1.72 -5.75 -0.42", "H -6.54 -2.58 -0.29", "O 4.14 -2.82 -0.81", "O 3.48 -7.12 -1.79", "H 0.06 2.86 -0.38", "O -3.62 3.49 -0.74", "O 0.90 -7.30 -2.19", "O -0.24 -3.96 -1.77", "Si -2.94 -0.01 -2.73", "Si 2.23 -8.15 -1.84", "O -3.95 -0.81 -1.75", "O -1.46 -0.63 -2.53", "O -2.83 -4.13 -2.22", "Si -3.70 2.90 -2.25", "Si -1.50 -4.97 -1.84", "Si 0.08 -0.24 -2.23", "Si -5.26 -1.74 -1.85"]}}, "orbital_levels_from_the_vacuum_eV": {"about": "A thin slab's edges differ from a thick crystal's, and may be those of either face. An empty level within 1.2 eV of the vacuum is left out.", "r²SCAN+rVV10": {"clean_slab_over_the_whole_zone": {"highest_filled": -8.31, "lowest_empty": -1.59}, "free_adsorbate": {"highest_filled": -4.58, "lowest_empty": -2.31}, "with_the_adsorbate_on_the_mesh": {"highest_filled": -5.11, "lowest_empty": -2.88, "shares_of_those_on_the_adsorbate": [0.98, 0.99]}}, "HSE06": {"clean_slab_over_the_whole_zone": {"highest_filled": -9.17, "lowest_empty": -1.4}, "free_adsorbate": {"highest_filled": -5.74, "lowest_empty": -1.51}, "with_the_adsorbate_on_the_mesh": {"highest_filled": -6.22, "lowest_empty": -1.92, "shares_of_those_on_the_adsorbate": [0.97, 0.98]}}}, "runs_below": "They are those on the slab with its adsorbate, and any that ran out of memory. The references' had like inputs, and are left out with their warnings. The first steps were stopped after six on purpose, which the DFT code can call a failure.", "run_times": ["relaxations with a learned potential, and not DFT (141 atoms): 76 s on one shared H100.", "search for poses with the learned potential PET-MAD-S 1.6.0 and D3 (141 atoms): 2,005 s on 16 vCPUs (Intel Xeon).", "r²SCAN+rVV10 first steps from several poses in the DFT code, 3 runs (141 atoms): 335 to 553 s each on 8 vCPUs (AMD EPYC).", "r²SCAN+rVV10 relaxation, 5 runs (141 atoms): 53 to 746 s each on 8 vCPUs (AMD EPYC).", "run in the DFT code that needed more memory, 2 runs: 181 to 224 s each on 8 vCPUs (AMD EPYC).", "r²SCAN+rVV10 single point, 2 runs (141 atoms): 184 to 277 s each on 16 vCPUs (AMD EPYC).", "rev-vdW-DF2 and RPBE single points (141 atoms): 65 s on 8 vCPUs (AMD EPYC).", "HSE06 single point (141 atoms): 13 s on one H200.", "ωB97M-V single point (141 atoms): 43 s on one H200."]}